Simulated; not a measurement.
{"formula": "C8H12Br4", "space_group": "P2_1/c", "property": "refractive index and optical absorption", "method": {"name": "r²SCAN+rVV10 by independent particles, moved to HSE06's gap, without excitons, local fields, phonons or spin–orbit coupling", "program": "dft", "known_error": "In our tests on three crystals of molecules or rare-gas atoms the refractive index was 6 to 9% too high, partly because their relaxed cells are denser than the measured ones."}, "notes": ["The onsets rest on HSE06's gap, which is too narrow in such crystals, and leave out excitons, which lower a real edge and so take back much of that error, or reverse it. In our two tests, that gap lay 0.3 and 0.4 eV above the measured edge of absorption.", "Coordinates of k are in the reciprocal axes of the conventional cell.", "The remaining notes are on the crystal's structure and ground state.", "In a crystal of molecules, the gap in r²SCAN+rVV10 was typically 35 to 45% narrower than by G₀W₀ in our tests."], "structure": {"cell": {"a": 7.294, "b": 9.596, "c": 9.121, "beta": 118.08}, "sites": [["C", "4e", 0.0133, 0.0689, 0.409], ["C", "4e", 0.0565, 0.0326, 0.2683], ["C", "4e", 0.1708, 0.0037, 0.5779], ["C", "4e", 0.2982, 0.1058, 0.7122], ["H", "4e", 0.0052, 0.182, 0.418], ["H", "4e", 0.0532, 0.5785, 0.7431], ["H", "4e", 0.2045, 0.075, 0.2868], ["H", "4e", 0.2046, 0.1822, 0.7354], ["H", "4e", 0.2731, 0.5729, 0.0648], ["H", "4e", 0.4072, 0.0561, 0.8278], ["Br", "4e", 0.1542, 0.6163, 0.4419], ["Br", "4e", 0.4729, 0.2185, 0.6447]], "relaxed_in": "r²SCAN+rVV10", "starting_structure": "a measured one from the Crystallography Open Database"}, "values": {"refractive_index_at_long_wavelengths": 1.75, "electronic_permittivity": 3.05, "refractive_index_at_589_nm": 1.77, "refractive_index_at_589_nm_by_polarisation": {"along b": 1.73, "at 24° from a": 1.78, "at 52° from c": 1.81}, "birefringence_at_long_wavelengths": 0.07, "birefringence_at_589_nm": 0.076, "abbe_number": 43, "onset_of_direct_absorption_at_1_per_μm_eV": 6.0, "onset_above_band_gap_eV": 0.12, "onset_of_direct_absorption_at_10_per_μm_eV": 6.29, "direct_absorption_at_589_nm_per_μm": 0, "efficiency_of_an_ideal_solar_cell_0.5_μm_thick_by_direct_absorption_percent": 0.0}, "ground_state": {"method": "r²SCAN+rVV10", "program": "dft", "energy_above_hull_meV_per_atom": 98, "magnetic_order": "none"}, "notes_on_the_results": {"notes": ["Every transition is moved up by 1.02 eV, which makes the least direct gap 5.97 eV, as in HSE06. The band gap in HSE06 is 5.87 eV, and without phonons nothing is absorbed between the two.", "The transition across r²SCAN+rVV10's least direct gap, at the zone-boundary point k = (0.5, 0, 0), is weak: its Kane energy 2|p|²/m is 0.05 eV, as a mean over polarisations. The first transition at that point whose mean Kane energy is 1 eV or more lies 0.73 eV higher.", "Some polarisation reaches 1 per μm at 5.97 eV, and at 6.12 eV all of them do, a spread of 0.15 eV. The first polarisation lies at 4° from c and the last along b, 90° apart.", "Up to 13 eV, the mean ε₂, smoothed by 0.1 eV, has peaks of 3.0 at 7.0 eV, 3.4 at 8.5 eV and 5.3 at 9.9 eV."]}, "run_times": {"this_property": ["HSE06 single point with band energies (48 atoms, 12 k-points, bands at 7 k-points): 34 s on 16 vCPUs (AMD EPYC).", "r²SCAN+rVV10 single point with independent-particle optics (48 atoms, 36 k-points, 200 bands, k·p interpolation between the k-points): 38 s on 16 vCPUs (AMD EPYC).", "r²SCAN+rVV10 single point with independent-particle optics (48 atoms, 36 k-points, 1 k-point for the optics, 84 empty bands): 21 s on 16 vCPUs (AMD EPYC).", "Together these used 25 vCPU-minutes."]}}